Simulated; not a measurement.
{"formula": "Rb5TcO4F2", "space_group": "Amm2", "property": "electric field gradients and quadrupole couplings", "method": {"name": "r²SCAN", "program": "dft", "known_error": "In our tests on 74 crystals, none a known magnet or with a U, 83 quadrupole couplings lay typically 10% from the measured ones, but small ones can be far off, and in four salts with nearly degenerate d orbitals Fe's Mössbauer splittings were mostly 1.6 to 3 times too large."}, "notes": ["The gradients are for atoms at rest. Vzz is the tensor's principal value of largest size. A coupling is the size of eQVzz/h, for the isotope's tabulated quadrupole moment Q (Stone, IAEA, INDC(NDS)-0833, 2021). A site's number counts its element's sites in the structure's order.", "The gradients are those of the magnetic state, whose order, uneven filling of the orbitals or slight distortion can give a site a gradient or an asymmetry that the structure's symmetry forbids. Where it makes a site's atoms differ, the largest is given. An NQR line leaves out the hyperfine field of that order, which would split it.", "The remaining notes are on the crystal's structure and ground state.", "r²SCAN can choose the wrong magnetic order, or give one to a crystal that really has none."], "caution": "Some of these results are doubtful; see the notes after them.", "structure": {"cell": {"a": 8.082, "b": 10.035, "c": 6.61}, "sites": [["Rb", "2a", 0, 0, 0], ["Rb", "8f", 0.2621, 0.1856, 0.4858], ["Tc", "2b", 0.5, 0, -0.0106], ["O", "4c", 0.316, 0, 0.151], ["O", "4e", 0.5, 0.1434, 0.8161], ["F", "4d", 0, 0.22, 0.7461]], "relaxed_in": "r²SCAN", "starting_structure": "a calculated one from the Alexandria database"}, "values": {"sites": {"Rb1": {"Vzz_1e21_V_per_m2": 4.53, "asymmetry": 0.76, "Vzz_axis": "along c", "isotope": "87Rb", "quadrupole_coupling_size_MHz": 14.6, "highest_NQR_line_MHz": 7.98}, "Rb2": {"Vzz_1e21_V_per_m2": 6.13, "asymmetry": 0.52, "Vzz_axis": "at 90° to its shortest bond (to F)", "isotope": "87Rb", "quadrupole_coupling_size_MHz": 19.8, "highest_NQR_line_MHz": 10.3}, "Tc": {"Vzz_1e21_V_per_m2": -3.58, "asymmetry": 0.16, "isotope": "99Tc", "quadrupole_coupling_size_MHz": 11.2, "highest_NQR_line_MHz": 1.85}, "O1": {"Vzz_1e21_V_per_m2": 5.87, "asymmetry": 0.12, "isotope": "17O", "quadrupole_coupling_size_MHz": 3.63, "highest_NQR_line_MHz": 1.09}, "O2": {"Vzz_1e21_V_per_m2": 6.7, "asymmetry": 0.22, "isotope": "17O", "quadrupole_coupling_size_MHz": 4.15, "highest_NQR_line_MHz": 1.23}, "F": {"Vzz_1e21_V_per_m2": 1.02, "asymmetry": 0.94}}}, "ground_state": {"method": "r²SCAN", "program": "dft", "energy_above_hull_meV_per_atom": 20, "magnetic_order": "antiferromagnetic"}, "notes_on_the_results": {"notes": ["Where the asymmetry is near 1, Vzz's sign and axis say little.", "The remaining notes are on the crystal's structure and ground state.", "Without a U, the gap in r²SCAN of a compound with moments on an open d shell can be several times too narrow."]}, "run_times": {"this_property": ["r²SCAN single point with electric field gradients (24 atoms, 90 k-points, spin-polarised): 93 s on 16 vCPUs (Intel Xeon)."]}}